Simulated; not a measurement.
{"formula": "ZrTiGa2", "space_group": "P4/mmm", "property": "electric field gradients and quadrupole couplings", "method": {"name": "r²SCAN", "program": "dft", "known_error": "In our tests on 74 crystals, none a known magnet or with a U, 83 quadrupole couplings lay typically 10% from the measured ones, but small ones can be far off, and in four salts with nearly degenerate d orbitals Fe's Mössbauer splittings were mostly 1.6 to 3 times too large."}, "notes": ["The gradients are for atoms at rest. Vzz is the tensor's principal value of largest size. A coupling is the size of eQVzz/h, for the isotope's tabulated quadrupole moment Q (Stone, IAEA, INDC(NDS)-0833, 2021).", "The remaining notes are on the crystal's structure and ground state.", "r²SCAN can give a metal moments that are too large, or that the real one lacks, and can choose the wrong order."], "caution": "Some of these results are doubtful; see the notes after them.", "values": {"sites": {"Zr": {"Vzz_1e21_V_per_m2": 1.69, "asymmetry": 0.27, "isotope": "91Zr", "quadrupole_coupling_size_MHz": 7.2, "highest_NQR_line_MHz": 2.13}, "Ti": {"Vzz_1e21_V_per_m2": 2.16, "asymmetry": 0.25, "isotope": "49Ti", "quadrupole_coupling_size_MHz": 12.9, "highest_NQR_line_MHz": 2.74}, "Ga": {"Vzz_1e21_V_per_m2": -9.55, "asymmetry": 0.2, "Vzz_axis": "along c", "isotope": "69Ga", "quadrupole_coupling_size_MHz": 39.5, "highest_NQR_line_MHz": 19.9}}}, "structure": {"cell": {"a": 4.116, "c": 4.064}, "sites": [["Zr", "1a", 0, 0, 0], ["Ti", "1c", 0.5, 0.5, 0], ["Ga", "2e", 0, 0.5, 0.5]], "relaxed_in": "r²SCAN", "starting_structure": "a calculated one from the Alexandria database"}, "ground_state": {"method": "r²SCAN", "program": "dft", "energy_above_hull_meV_per_atom": 88, "magnetic_order": "antiferromagnetic"}, "notes_on_the_results": {"notes": ["By Löwdin's projections, Ga's p orbital along the axis of Vzz holds 0.98 electrons, and the two across it 0.73 each on average. These counts move charge from anions to cations, so they compare only between sites with like neighbours, and to about 0.03 electron. In our tests such counts followed large changes of a gradient, but not always those of about 10%.", "At Zr and Ti, a coarser mesh of k-points may change the gradient by up to a quarter, or by 0.04 × 10²¹ V/m² where it is small.", "The gradients are those of the magnetic state, whose order, uneven filling of the orbitals or slight distortion can give a site a gradient or an asymmetry that the structure's symmetry forbids. Where it makes a site's atoms differ, the largest is given. Vzz runs from −9.55 to −9.16 at Ga. An NQR line leaves out the hyperfine field of that order, which would split it.", "The remaining notes are on the crystal's structure and ground state.", "In its magnetic order, a distortion strains the crystal by up to 0.4%, which is averaged out in the structure that is given."]}, "run_times": {"this_property": ["r²SCAN single point with electric field gradients, 2 runs (8 atoms, spin-polarised): 76 s (1,440 k-points) and 2.1 min (2,744 k-points) on 16 vCPUs (AMD EPYC).", "r²SCAN single point (8 atoms, 700 k-points, spin-polarised): 40 s on 16 vCPUs (AMD EPYC).", "Together these used 65 vCPU-minutes."]}}